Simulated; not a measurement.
{"formula": "AuGeAs", "space_group": "C2", "property": "point defect", "of": {"defect": "Te on As's site"}, "method": {"name": "DD-RSH-CAM supercell at one k-point, with the atoms held where r²SCAN left them after a search in PBEsol, and corrected for its size", "program": "VASP 6.6.1, with our DFT code for the band gap and the permittivities, and pydefect 0.10.1 for the correction", "known_error": "Seventeen donors' levels were 0.19 eV from measured ones on average, but the six deeper than 0.1 eV were 0.4 off and the worst 1.7."}, "notes": ["Charges from +3 to −1 were calculated, in a supercell of 48 atoms whose images lie 9.8 Å apart. There, at one mean-value k-point, away from Γ, VASP relaxed 17 defect structures with PBEsol, and then, with r²SCAN, the best at each charge that the defect held. A relaxation stops, often at its first step in the second functional, once it is predicted to gain under 4 meV more in the first or 8 meV in the second, and that gain is counted. One that runs out of steps may have up to 50 meV left. The size correction (after Kumagai and Oba) uses a static permittivity of 16 to 35 by axis.", "Only the nearest neighbours are listed, so longer bonds may be left out.", "A shallow level's depth isn't the hybrid's own, since the model takes its mass and permittivity from the study in r²SCAN."], "caution": "Some of these results are doubtful; see the notes after them.", "structure": {"cell": {"a": 7.51, "b": 6.267, "c": 6.338, "beta": 118.85}, "sites": [["Au", "4c", 0.2486, 0, 0.2468], ["Ge", "4c", 0.1858, 0.3693, 0.0791], ["As", "4c", 0.1853, 0.1255, 0.5851]], "relaxed_in": "r²SCAN", "starting_structure": "a calculated one from the Materials Project"}, "values": {"host_band_gap_eV": 0.26, "stable_charges": [1, 0], "transition_levels": [{"charges": "+1/0", "above_valence_band_eV": 0.26, "below_conduction_band_eV": 0.0, "kind": "shallow donor"}]}, "ground_state": {"method": "r²SCAN", "program": "our DFT code", "energy_above_hull_meV_per_atom": 36, "magnetic_order": "none"}, "notes_on_the_results": {"notes": ["VASP then ran DD-RSH-CAM on two of the defect's structures and on the perfect cell, with the atoms held. Those are the states that were stable in r²SCAN or might become so, and the hybrid hasn't tested any other charge. The valence-band top is the perfect cell's highest level, moved by r²SCAN's step from its k-point to the true top, and the gap of 0.3 eV is DD-RSH-CAM's by our DFT code. These values leave out spin–orbit coupling, which hardly changes the ground state's gap. DD-RSH-CAM's share of exact exchange falls from 100% at short range to 4% at long range, which is the inverse of the crystal's electronic permittivity, and is half way between at 0.4 Å. Where a band edge is made of d levels whose shell isn't full, DD-RSH-CAM's gap can be far too wide: by 1 to 3 eV in the monoxides from MnO to NiO (Liu et al., 2020, J. Phys.: Condens. Matter 32, 015502). In our tests it is 0.7 eV too wide in TiO₂, whose shell is empty, and in LiCoO₂, whose cobalt has no moment, it is 6.5 eV where HSE06 gives 4.2.", "As the Fermi level rises through the gap, the defect's charge goes from +1 to 0. (+1/0) is shallow: no deeper state of its electron was found, and a hydrogen-like model with a calculated band mass of 0.16 free-electron masses binds it by under 0.01 eV. No negative state was found to be stable in the gap.", "Counting from the valence-band top, the study from r²SCAN's energies, in HSE06's gap of 0.5 eV, has (+1/0) shallow, under 0.01 eV from the conduction-band bottom by a hydrogen-like model.", "At a charge of +1, it has 1 Ge at 2.64 Å, 1 As at 2.66 Å and 2 Au at 2.67 Å, where As had 1 As at 2.45 Å, 1 Ge at 2.46 Å and 2 Au at 2.53 Å.", "In DD-RSH-CAM some of the charge is in a band at a charge of 0, so that state is left out.", "At a charge of −1 the extra electrons spread widely from each of the search's usual starting structures that settled in PBEsol, whose conduction band lies too low. So four distorted starting structures were relaxed again at a k-point where that band lies 0.11 eV higher. The lowest structure that kept those electrons localised gave no such state back at the usual k-point, with its atoms held. A DX centre isn't ruled out.", "These further numbers aren't settled. A state at a charge of 0 isn't counted, since some of the charge is in a band. If it is counted, then by DD-RSH-CAM's own states, at +1 and 0, (+1/0) lies 0.18 eV inside the conduction band. The energy of so spread an electron depends on the cell. At its one k-point, the perfect crystal's lowest empty level lies 0.36 eV above the conduction-band bottom, and the electron gains up to 0.08 eV by exchange with itself.", "The remaining notes are on the crystal's structure and ground state.", "The crystal lies 36 meV per atom above another structure of this formula, one from our own calculations in space group Cc.", "In r²SCAN, a gap as narrow as this crystal's is often half the real one, or less."]}, "run_times": {"this_property": ["Our DFT code, r²SCAN DFPT permittivity and Born charges with their ground state (6 atoms, 300 k-points, 1,690-point k-mesh for the density and further k-points of its own for the field's response): 3.1 min on 16 vCPUs (AMD EPYC).", "Our DFT code, RPA@r²SCAN dielectric matrix at one q-point with its ground state (6 atoms, 4 k-points, 1,173 empty bands, 150 eV screening cutoff): 21 s on 16 vCPUs (AMD EPYC).", "Our DFT code, DD-RSH-CAM single point (6 atoms, 147 k-points): 2.2 min on 16 vCPUs (AMD EPYC).", "Our DFT code, DD-RSH-CAM's screened stand-in single point with band energies, 4 runs (6 atoms, 147 k-points): from 2.8 min (bands at 9 k-points) to 4.1 min (bands at 17 k-points) on 16 vCPUs (AMD EPYC), summing to 14 min.", "Our DFT code, r²SCAN single point (6 atoms, 75 k-points): 8 s on 4 vCPUs (AMD EPYC).", "Our DFT code, HSE06 single point with band energies, 4 runs (6 atoms, 147 k-points): from 3.0 min (bands at 9 k-points) to 5.5 min (bands at 17 k-points) on 16 vCPUs (AMD EPYC), summing to 18 min.", "Our DFT code, r²SCAN single point with band energies (6 atoms, 144 k-points, bands at 4 k-points): 12 s on 4 vCPUs (AMD EPYC).", "Our DFT code, r²SCAN DFPT Γ-point phonons, permittivity and Born charges with their ground state (6 atoms, 300 k-points, 1,690-point k-mesh for the density and further k-points of its own for the field's response): 3.8 min on 16 vCPUs (AMD EPYC).", "pydefect, finite-size charge corrections, 18 runs: 2 to 3 s each on 4 vCPUs, summing to 38 s.", "Its runs, timed or not, include those on the perfect crystal, and the semilocal search for the defect's structures."]}}